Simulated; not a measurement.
{"formula": "Zn4Se3S", "space_group": "P-43m", "property": "point defect", "of": {"defect": "N on S's site"}, "method": {"name": "r²SCAN supercell at one k-point, searched from several starting structures in PBEsol, corrected for its size, and set against HSE06's band edges, with the energies of the states that are stable or nearly so from a larger supercell of 96 atoms", "program": "VASP 6.6.1, with our DFT code for the band edges and the permittivity, and pydefect 0.10.1 for the correction", "known_error": "Twenty-four acceptors' levels were 0.26 eV from measured ones on average, and mostly too deep; formation energies were 0.5 eV off for Schottky and Frenkel pairs, nearly all in halides, and a like calculation of neutral oxygen vacancies was 0.8 eV off; those tests had no larger supercell, with which 21 acceptors' error fell from 0.22 to 0.16 eV."}, "notes": ["N₂ is taken as no richer than at 1000 K and 1 bar, and all else is at 0 K.", "The remaining notes are on the crystal's structure and ground state.", "The gap in r²SCAN is typically 20 to 30% too narrow, by our tests."], "caution": "Some of these results are doubtful; see the notes after them.", "structure": {"cell": {"a": 5.597}, "sites": [["Zn", "4e", 0.2436, 0.2436, 0.2436], ["Se", "3c", 0, 0.5, 0.5], ["S", "1a", 0, 0, 0]], "relaxed_in": "r²SCAN", "starting_structure": "an ordered model of a disordered alloy, made by putting other elements into a structure from the Materials Project or the Crystallography Open Database and relaxing it with the learned potential PET-OMat"}, "values": {"host_band_gap_eV": 2.58, "stable_charges": [0, -1], "transition_levels": [{"charges": "0/-1", "above_valence_band_eV": 0.12, "below_conduction_band_eV": 2.46, "kind": "shallow acceptor"}], "formation_energy_with_fermi_level_at_valence_band_top_eV": {"+1": 3.23, "0": 2.76, "-1": 2.88}, "formation_energy_with_fermi_level_in_mid_gap_eV": 1.59, "growth_for_these_energies": {"favours_the_defect": "most", "chemical_potentials_from_elements_at_0_K_eV": {"N": -1.03, "S": -1.96}, "in_equilibrium_with": ["the phases into which the crystal would decompose, in its place", "N₂ gas at 1000 K and 1 bar", "elemental Zn", "solid ZnSe from the Materials Project"]}}, "ground_state": {"method": "r²SCAN", "program": "our DFT code", "energy_above_hull_meV_per_atom": 7, "magnetic_order": "none"}, "notes_on_the_results": {"notes": ["Charges from +3 to −1 were calculated, in a supercell of 48 atoms whose images lie 9.7 Å apart. There, at one mean-value k-point, away from Γ, VASP relaxed 20 defect structures with PBEsol, and then, with r²SCAN, the best at each charge that the defect held. A relaxation stops, often at its first step in the second functional, once it is predicted to gain under 4 meV more in the first or 8 meV in the second, and that gain is counted. One that runs out of steps may have up to 50 meV left. The size correction (after Kumagai and Oba) uses a static permittivity of 9.3.", "Aligned by the mean electrostatic potential, HSE06's valence-band top lies 0.36 eV below r²SCAN's, and its conduction-band bottom 0.21 eV above r²SCAN's, whose gap is 2.02 eV with the supercell's settings. Unless it is said below, a deep level stays put while those edges move, so its depth changes by that edge's shift.", "With r²SCAN, VASP also relaxed the states that are stable or nearly so in a larger supercell, of 96 atoms whose images lie 13.7 Å apart, and corrected them likewise. That changed their energies by +0.02 eV at −1. The results include those changes, while the structures and any other state's energy are the first cell's. Counting from the valence-band top, the first cell alone gave (0/−1) shallow, about 0.12 eV from the valence-band top by a hydrogen-like model.", "The level (0/−1) is shallow: no deeper state of its hole was found by a search that began in PBEsol, and a hydrogen-like model with a calculated band mass of 0.78 free-electron masses binds it by roughly 0.12 eV. No positive state was found to be stable in the gap (though the crossing (+1/−1) lies only 0.17 eV inside the valence band).", "At a charge of −1, it has 4 Zn at 1.97 Å, where S had 4 Zn at 2.36 Å.", "At a charge of +1 it or the atoms near it can rearrange, but the best such structure that was found misses being stable by 0.47 eV where it comes nearest: it has 3 Zn at 2.02 Å and 1 Se at 2.02 Å, where S had 4 Zn at 2.36 Å, and lies 1.1 Å off the site, and one Se atom has moved 1.0 Å towards the defect's site.", "These energies put the crystal 7 meV per atom above its competing phases of other formulas, which is within the functional's error, so it is taken as level with them, which narrows the chemical potentials' range or fixes them.", "At a charge of +3 at least one starting structure didn't settle, or rearranged the whole cell, and is left out.", "These numbers aren't settled, and are only for information. With the Fermi level at the valence-band top, the formation energy came out at 4.10 eV at a charge of +3.", "With the Fermi level at the valence-band top, the formation energy is 3.45 eV at a charge of +2. By these runs that charge is never stable, and in a larger cell the defect may not keep it.", "Only the nearest neighbours are listed, so longer bonds may be left out. HSE06 often makes so wide a gap too narrow, by a few tenths of an eV or, in the widest, by over 2 eV, so levels may lie further from one edge or both than is given, and one just inside the true gap may be missed. The edges' error also passes into the formation energies of charged states, and of those with a shallow or localised carrier."]}, "run_times": {"this_property": ["Our DFT code, r²SCAN single point (8 atoms, 54 k-points): 5 s on 4 vCPUs (AMD EPYC).", "Our DFT code, HSE06 single point (8 atoms, 54 k-points): 9 s on 16 vCPUs (AMD EPYC).", "Our DFT code, r²SCAN single point with band energies (8 atoms, 108 k-points, bands at 4 k-points): 7 s on 4 vCPUs (AMD EPYC).", "Our DFT code, r²SCAN DFPT Γ-point phonons, permittivity and Born charges with their ground state (8 atoms, 5×5×5 k-mesh, 5×5×5 k-mesh for the density and further k-points of its own for the field's response): 20 s on 16 vCPUs (AMD EPYC).", "pydefect, finite-size charge corrections, 22 runs: 2 to 3 s each on 4 vCPUs (AMD EPYC), summing to 47 s.", "Its runs, timed or not, include those on the perfect crystal, and any on an element, but not those behind its hull of competing phases."]}}